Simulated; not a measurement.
{"formula": "AgZnGaS3", "space_group": "Cm", "property": "point defect", "of": {"defect": "Li on Zn's site"}, "method": {"name": "r²SCAN supercell at one k-point, searched from several starting structures in PBEsol, corrected for its size, and set against HSE06's band edges", "program": "VASP 6.6.1, with our DFT code for the band edges and the permittivity, and pydefect 0.10.1 for the correction", "known_error": "Twenty-four acceptors' levels were 0.26 eV from measured ones on average, and mostly too deep; formation energies were 0.5 eV off for Schottky and Frenkel pairs, nearly all in halides, and a like calculation of neutral oxygen vacancies was 0.8 eV off."}, "notes": ["Charges from +1 to −1 were calculated, in a supercell of 48 atoms whose images lie 9.5 Å apart. There, at one mean-value k-point, away from Γ, VASP relaxed eight defect structures with PBEsol, and then, with r²SCAN, the best at each charge that the defect held. A relaxation stops, often at its first step in the second functional, once it is predicted to gain under 4 meV more in the first or 8 meV in the second, and that gain is counted. One that runs out of steps may have up to 50 meV left. The size correction (after Kumagai and Oba) uses a static permittivity of 8.6 to 9.4 by axis.", "Only the nearest neighbours are listed, so longer bonds may be left out.", "The remaining notes are on the crystal's structure and ground state.", "r²SCAN puts Cu's and Ag's filled d levels too high, so such a compound's gap is typically 0.6 to 1.1 eV too narrow, and can close."], "caution": "Some of these results are doubtful; see the notes after them.", "values": {"host_band_gap_eV": 1.93, "stable_charges": [0, -1], "further_charges_may_be_stable": true, "transition_levels": [{"charges": "0/-1", "above_valence_band_eV": null, "below_conduction_band_eV": null}], "formation_energy_with_fermi_level_at_valence_band_top_eV": {"0": null, "-1": 0.85}, "formation_energy_with_fermi_level_in_mid_gap_eV": -0.11, "growth_for_these_energies": {"favours_the_defect": "most", "chemical_potentials_from_elements_at_0_K_eV": {"Li": -2.42, "Zn": -1.93}, "in_equilibrium_with": ["the phases into which the crystal would decompose, in its place", "solid ZnS from the Materials Project", "solid AgGaS₂ from the Materials Project", "solid AgS₂ (structure by analogy)", "solid Ag₂S from the Materials Project", "solid LiAgGa₂S₄ from OQMD"]}}, "structure": {"cell": {"a": 12.933, "b": 3.798, "c": 5.666, "beta": 115.86}, "sites": [["Ag", "2a", 0, 0, 0], ["Zn", "2a", 0.3326, 0, 0.3155], ["Ga", "2a", 0.6638, 0, 0.6643], ["S", "2a", 0.1777, 0, 0.4378], ["S", "2a", 0.4986, 0, 0.6981], ["S", "2a", 0.8182, 0, 0.0662]], "relaxed_in": "r²SCAN", "starting_structure": "a calculated one, made by putting other elements into a structure from the Materials Project or the Crystallography Open Database and relaxing it with the learned potential PET-OMat"}, "ground_state": {"method": "r²SCAN", "program": "our DFT code", "energy_above_hull_meV_per_atom": 22, "magnetic_order": "none"}, "notes_on_the_results": {"notes": ["Aligned by the mean electrostatic potential, HSE06's valence-band top lies 0.47 eV below r²SCAN's, and its conduction-band bottom 0.21 eV above r²SCAN's, whose gap is 1.25 eV with the supercell's settings. Unless it is said below, a deep level stays put while those edges move, so its depth changes by that edge's shift.", "The level (0/−1) isn't settled: at a charge of 0, the search for a trapped hole found only one that has at most a quarter of its orbital on any one atom, and whose depth this method can't give. Such a carrier can still be a small polaron that one atom shares with its neighbours. By r²SCAN or r²SCAN+rVV10, with the self-interaction taken out, most that we examined had over two thirds of their orbital on seven atoms. It isn't known whether the defect can turn positive.", "At a charge of −1, it has 4 S at 2.34 to 2.41 Å, where Zn had 4 S at 2.29 to 2.39 Å.", "These energies put the crystal 22 meV per atom above its competing phases of other formulas, which is within the functional's error, so it is taken as level with them, which narrows the chemical potentials' range or fixes them.", "These further numbers aren't settled. By r²SCAN's own states, at +1, 0 and −1, (0/−1) lies 0.07 eV inside the valence band. A carrier in a wide orbital is counted from its band edge there, and moves with it from r²SCAN to HSE06. The energy of a hole in a wide orbital depends on the cell. At its one k-point, the perfect crystal's highest filled level lies 0.31 eV below the valence-band top. At a charge of 0 the search for a trapped hole found one that is bound by 0.37 eV, but only 22% of it lies on its leading atom. The distortion that traps the hole costs 0.20 eV, so that its light would peak at 1.36 eV.", "These numbers aren't settled, and are only for information. With the Fermi level at the valence-band top, the formation energy came out at 0.66 eV or less at a charge of 0. A bound isn't a run's energy, but that of the next charge with a weakly bound carrier added.", "With the Fermi level at the valence-band top, the formation energy is 1.36 eV at a charge of +1. By these runs that charge is never stable, and in a larger cell the defect may not keep it.", "With the Fermi level less than 1.08 eV below the conduction-band bottom its energy is below zero, so it would form until it had pushed the Fermi level back."]}, "run_times": {"this_property": ["Our DFT code, r²SCAN single point (6 atoms, 64 k-points): 4 s on 4 vCPUs (AMD EPYC 9R45).", "Our DFT code, HSE06 single point with band energies (6 atoms, 135 k-points, bands at 1 k-point): 69 s on 16 vCPUs (Intel Xeon).", "Our DFT code, r²SCAN single point with band energies (6 atoms, 135 k-points, bands at 4 k-points): 13 s on 4 vCPUs (Intel Xeon).", "Our DFT code, r²SCAN DFPT Γ-point phonons, permittivity and Born charges with their ground state (6 atoms, 200 k-points, 1,372-point k-mesh for the density and further k-points of its own for the field's response): 49 s on 16 vCPUs (AMD EPYC).", "pydefect, finite-size charge corrections, 14 runs: 1 to 3 s each on 4 vCPUs (AMD EPYC), summing to 28 s.", "Its runs, timed or not, include those on the perfect crystal, and any on an element, but not those behind its hull of competing phases."]}}